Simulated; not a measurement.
{"formula": "Ba2RhTaO6", "space_group": "Fm-3m", "property": "refractive index and optical absorption", "method": {"name": "r²SCAN by independent particles, moved to HSE06's gap, without excitons, local fields, phonons or spin–orbit coupling", "program": "dft", "known_error": "In our tests on 54 crystals with direct gaps over 1.2 eV, it missed the refractive index measured below the gap by 3% on average, while Abbe numbers were about a quarter too high, and absorption near the edge was often only half the measured."}, "notes": ["If this gap lies between the filled and the empty d levels of Rh, excitations within that shell can absorb light far below it.", "The onsets share the error of HSE06's gap. In our tests on 13 compounds of Ru, Rh or Os without moments, to which it gave under 2.3 eV, HSE06's gap was always wider than the measured one, by 0.35 eV on average.", "The remaining notes are on the crystal's structure and ground state.", "In our tests on compounds of Rh, Ir, Pd, Pt or Au with oxygen or a halogen, the gap in r²SCAN was typically 30 to 50% narrower than HSE06's, which may itself be too wide."], "caution": "The crystal's structure or ground state is in some doubt; see the notes after the results.", "values": {"refractive_index_at_long_wavelengths": 2.26, "electronic_permittivity": 5.11, "refractive_index_at_589_nm": 2.33, "abbe_number": 24, "onset_of_direct_absorption_at_1_per_μm_eV": 3.43, "onset_above_band_gap_eV": 0.38, "onset_of_direct_absorption_at_10_per_μm_eV": 4.39, "direct_absorption_at_589_nm_per_μm": 0, "efficiency_of_an_ideal_solar_cell_0.5_μm_thick_by_direct_absorption_percent": 1.9}, "structure": {"cell": {"a": 8.101}, "sites": [["Ba", "8c", 0.25, 0.25, 0.25], ["Rh", "4a", 0, 0, 0], ["Ta", "4b", 0.5, 0.5, 0.5], ["O", "24e", 0.2546, 0, 0]], "relaxed_in": "r²SCAN", "starting_structure": "a calculated one from the Alexandria database"}, "ground_state": {"method": "r²SCAN", "program": "dft", "energy_above_hull_meV_per_atom": 17, "magnetic_order": "none"}, "notes_on_the_results": {"notes": ["Every transition is moved up by 1.52 eV, which makes the least direct gap 3.05 eV, as in HSE06. That is also its band gap.", "The transition across r²SCAN's least direct gap, at X, is forbidden or nearly so: its Kane energy 2|p|²/m is under 0.01 eV. The first transition at that point whose mean Kane energy is 1 eV or more lies 2.23 eV higher.", "Direct absorption that is under 1 per μm, but can still matter in a thick piece, begins at the least direct gap of 3.05 eV.", "Up to 10 eV, the mean ε₂, smoothed by 0.1 eV, has peaks of 1.1 at 4.4 eV, 12 at 5.7 eV and 9.5 at 7.6 eV.", "Sunlight (AM1.5G) offers 1.6 mA/cm² above the band gap of 3.05 eV, of which a film 500 nm thick on a mirror, with no reflection at its front, absorbs 0.8. With only the radiative loss of a perfect absorber with that gap, a film's efficiency would be 1.9%.", "The remaining notes are on the crystal's structure and ground state.", "The crystal lies 17 meV per atom above another structure of this formula, one built by analogy with a form of Ba₂CrTaO₆, in space group P6_3/mmc."]}, "run_times": {"this_property": ["HSE06 single point (10 atoms, 4×4×4 k-mesh): 7 s on 16 vCPUs (AMD EPYC).", "r²SCAN single point with independent-particle optics (10 atoms, 5×5×5 k-mesh, 93 bands, k·p interpolation between the k-points): 26 s on 4 vCPUs (AMD EPYC).", "r²SCAN single point with independent-particle optics (10 atoms, 5×5×5 k-mesh, 1 k-point for the optics, 35 empty bands): 7 s on 4 vCPUs (AMD EPYC).", "Together these used 4.1 vCPU-minutes."]}}